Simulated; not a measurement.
{"formula": "ZnGeN2", "space_group": "Pna2_1", "property": "an insulator's gap by self-consistent GW, the same whatever the starting functional", "method": {"name": "QSGW, starting from the crystal as relaxed in r²SCAN", "program": "VASP 6.6.1; our DFT code", "as_run": ["QSGW, by VASP on top of our DFT code's G₀W₀, on the structure that r²SCAN relaxed in our DFT code, without spin–orbit coupling or phonons. Starting from HSE06, the levels and orbitals are iterated in both G and the screening."], "by_quantity": ["band gap, least direct gap: QSGW"], "in_general": "Quasiparticle self-consistent GW iterates the levels and orbitals until they reproduce themselves, so it doesn't depend on the starting functional. Its screening lacks the attraction between electrons and holes and is too weak, so its gaps were 0.55 eV wider than measured ones on average over 154 crystals (Großmann and colleagues, 2025). Spin–orbit coupling and phonons, which both narrow gaps, are left out. Our DFT code calculates the first step and VASP the further cycles. Our own scripts extrapolate the first step in plane waves and k-points, add the cycles' change, corrected for their coarse mesh, and interpolate onto denser bands."}, "notes": ["QSGW, by VASP on top of our DFT code's G₀W₀, on the structure that r²SCAN relaxed in our DFT code, without spin–orbit coupling or phonons. Starting from HSE06, the levels and orbitals are iterated in both G and the screening."], "structure": {"cell": {"a": 5.447, "b": 6.425, "c": 5.188}, "sites": [["Zn", "4a", 0.0837, 0.1246, 0], ["Ge", "4a", 0.0767, 0.6254, 0.0008], ["N", "4a", 0.0661, 0.61, 0.3595], ["N", "4a", 0.0979, 0.1403, 0.3929]], "relaxed_in": "r²SCAN", "starting_structure": "a measured one from the Crystallography Open Database"}, "values": {"band_gap_by_QSGW_in_eV": 4.21, "least_direct_gap_by_QSGW_in_eV": 4.21}, "notes_on_the_results": {"notes": ["Band gap by QSGW: 4.21 eV, direct, at Γ.", "Between the two edge states HSE06 gives a gap of 3.26 eV, one step of GW from it gives 3.78 and QSGW gives 4.21."], "on_the_method": {"caveats": ["The numerical error is about ±0.09 eV, its largest part from the cycles' basis."], "uncertainty_of_the_calculation": {"band gap": "0.09 eV"}}}, "run_times": {"this_calculation": ["Our DFT code, G₀W₀@HSE06 quasiparticle energies with their ground state (16 atoms, 16 k-points, 484 bands, 100 eV screening cutoff): 70 s on 4 vCPUs (AMD EPYC).", "Our DFT code, G₀W₀@HSE06 quasiparticle energies with their ground state (16 atoms, 32 k-points, 484 bands, 100 eV screening cutoff): 41 s on 16 vCPUs (Intel Xeon).", "Our DFT code, G₀W₀@r²SCAN quasiparticle energies with their ground state, 4 runs (16 atoms, 2 k-points): from 6 s (484 bands, 100 eV screening cutoff) to 43 s (1,816 bands, 260 eV screening cutoff) on 4 vCPUs (AMD EPYC), summing to 82 s.", "Our DFT code, r²SCAN single point with band energies (16 atoms, 54 k-points, bands at 7 k-points): 8 s on 4 vCPUs (AMD EPYC)."]}}